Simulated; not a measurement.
{"formula": "Sr2CaNpN4", "space_group": "Fmm2", "property": "orbital make-up of the electronic states", "method": {"name": "r²SCAN, with Löwdin's projections of the states", "program": "our DFT code", "known_error": "In our tests on 61 crystals, our DFT code and VASP agreed within 0.05 eV on a centre and 1 point on a share nine times in ten, but another choice of orbitals often changes a share by 10 to 60% of itself, and typically moves a centre by 0.1 eV, or by 0.3 for an early metal's d and 0.7 for a metal's p."}, "notes": ["Our DFT code projects the states on free atoms' orbitals, made orthogonal by Löwdin's method, and our own script averages over energy, so counts and shares are approximate.", "A shell's centre is the mean energy of the middle 80% of its filled states, over all its element's atoms, and its marks are the means around their 10% and 90% points. Its count includes its share of the bonds, so a formally empty shell has one too.", "What a shell has below the lowest energy that is counted, as in the 2s bands of N, O and F, is left out, so its count can be short.", "Energies are from the valence-band top, and states are counted down to −12 eV. A shell may have gaps between its marks, so its centre is a mean and needn't be a level. Weight in a distant band can pull a mark far out, and the centre too.", "In reality the 5f states of Np are much changed by spin–orbit coupling and by correlation, which are left out, so their figures are only a rough guide.", "The shares of the highest filled and the lowest empty state are means over any states that are degenerate with them. Those within 0.3 eV can differ, since a flatter band nearby can outweigh that state.", "The rest of the states lies in shells that aren't named, such as most elements' outer s, or in no orbital, as between the atoms. Most metals' empty p shells aren't projected on, so their neighbours' counts and shares take in part of that weight.", "The empty d shells of Sr and Ca are projected on for the shares, and not for the counts.", "The d shells of Sr, Ca and Np are wide enough to take in part of the neighbours' states, so their weight in the filled states can be too high.", "The remaining notes are on the crystal's structure and ground state.", "A partly filled 5f shell has several states in r²SCAN, and a calculation can end in one that is up to 0.1 eV per atom above the lowest, with another gap and another ranking of the magnetic orders.", "The ground state's moments on neptunium are the spins alone, without the orbital moments that spin–orbit coupling brings. The real moments on neptunium, and their order, may be quite different, or they may vanish.", "r²SCAN puts the filled 5f levels of neptunium too high and the empty ones too low, so the real gap may be much wider than r²SCAN's.", "With spin–orbit coupling a gap in r²SCAN is usually too narrow, so it needn't be nearer the real one than the gap without.", "r²SCAN can choose the wrong magnetic order, or give one to a crystal that really has none."], "structure": {"cell": {"a": 6.992, "b": 10.733, "c": 6.991}, "sites": [["Sr", "8b", 0.25, 0.25, 0], ["Ca", "4a", 0, 0, 0.2497], ["Np", "4a", 0, 0, 0.747], ["N", "8c", 0, 0.1826, 0.7502], ["N", "8d", 0.2447, 0, 0.5048]], "relaxed_in": "r²SCAN", "starting_structure": "a calculated one, made by putting other elements into a structure from the Materials Project or the Crystallography Open Database and relaxing it with the learned potential PET-OMat"}, "values": {"filled_shells": {"Np 6d": {"electrons_per_atom": 2.2, "centre_eV": -2.34, "lower_mark_eV": -5.0, "upper_mark_eV": -1.1}, "Np 5f": {"electrons_per_atom": 3.9, "centre_eV": -0.9, "lower_mark_eV": -2.1, "upper_mark_eV": 0.0}, "N 2p": {"electrons_per_atom": 4.2, "centre_eV": -1.51, "lower_mark_eV": -2.8, "upper_mark_eV": -0.3}}, "shares_within_0.3_eV_of_the_valence_band_top_percent": {"N 2p": 48, "Np 5f": 40, "Sr 4d": 6, "Ca 3d": 2, "Np 6d": 1, "the rest": 4}, "shares_within_0.3_eV_of_the_conduction_band_bottom_percent": {"Np 5f": 81, "N 2p": 9, "Ca 3d": 5, "Np 6d": 2, "Sr 4d": 1, "the rest": 2}, "shares_of_the_highest_filled_state_percent": {"Np 5f": 97, "N 2p": 1, "Sr 4d": 1}, "shares_of_the_lowest_empty_state_percent": {"Np 5f": 81, "Ca 3d": 6, "N 2p": 5, "Np 6d": 5, "Sr 4d": 1, "the rest": 3}}, "ground_state": {"method": "r²SCAN", "program": "our DFT code", "energy_above_hull_meV_per_atom": 36, "magnetic_order": "antiferromagnetic"}, "run_times": {"this_property": ["Our DFT code, r²SCAN single point with density of states, 2 runs (16 atoms, 100 k-points, 800-point k-mesh for the density of states, spin-polarised): 2.1 to 2.3 min each on 16 vCPUs (Intel Xeon).", "Of these, the runs added for the analysis of the shells (methods run: r²SCAN) used 34 vCPU-minutes.", "Of these, the runs added for the analysis of the band edges (methods run: r²SCAN) used 37 vCPU-minutes.", "A calculation may also rest on runs that weren't added for it."]}}